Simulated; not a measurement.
{"formula": "Ag2Al2SnS6", "space_group": "C2/m", "property": "lattice thermal conductivity", "of": {"temperature_K": 600}, "method": {"name": "the phonons' Boltzmann equation with three-phonon, four-phonon and isotope scattering, and wave-like tunnelling between branches, on forces from r²SCAN", "program": "The DFT code, phono3py 4.13 and FourPhonon 1.3, with our own scripts for the force constants", "known_error": "In our tests near 300 K, some in PBEsol, crystals that were too anharmonic for this method or had imaginary modes came out at 0.3 to 4 times the measured value."}, "notes": ["The crystal is taken as perfectly ordered, and any mixing of its elements on one kind of site, as in a solid solution, would usually lower the conductivity, and greatly if their masses differ widely.", "An element's sites are numbered in the order in which the structure lists them.", "Wavevectors q are in the reciprocal axes of the conventional cell.", "The values leave out spin–orbit coupling.", "The remaining notes are on the crystal's structure and ground state.", "r²SCAN puts Cu's and Ag's filled d levels too high, so such a compound's gap is typically 0.6 to 1.1 eV too narrow, and can close."], "caution": "Some of these results are doubtful; see the notes after them.", "values": {"conductivity_W_per_m_K": null}, "structure": {"cell": {"a": 6.224, "b": 10.714, "c": 7.359, "beta": 98.78}, "sites": [["Ag", "4g", 0, 0.1765, 0], ["Al", "4h", 0, 0.3422, 0.5], ["Sn", "2c", 0, 0, 0.5], ["S", "4i", 0.3753, 0, 0.6885], ["S", "8j", 0.1399, 0.1767, 0.3166]], "relaxed_in": "r²SCAN", "starting_structure": "a calculated one from the Alexandria database"}, "ground_state": {"method": "r²SCAN", "program": "dft", "energy_above_hull_meV_per_atom": 69, "magnetic_order": "none"}, "notes_on_the_results": {"notes": ["The conductivity isn't settled, since at 600 K the calculated widths of its phonons are on average 10.2% of their frequencies, and we trust this perturbation theory only up to 8%. Without four-phonon scattering, whose calculated rates are unsure once they are so high, the mean width would be 4.0%. The fitted force constants give no imaginary phonon.", "The solution itself came to 1.53 W/(m K), as a mean over directions. That and the figures below may be far off, and count as no values. In our tests, crystals that were too anharmonic mostly came out at 0.4 to 0.9 times their measured conductivities, but CuI at 4 times. The force constants were fitted to the forces in 128 randomly displaced supercells, with Born charges found by perturbation theory with r²SCAN.", "By direction, the solution came to 1.58 W/(m K) along a, 1.44 along b and 1.49 along c, and its principal values are 1.34, 1.44 and 1.80. The lowest lies 35° from c.", "The heat capacity is 1.82 MJ/(m³ K). In displacements as large as classical thermal motion's, the cubic forces are 25% of the harmonic ones. The strongest bonds set that figure, which says little of a loosely held atom. Over all the modes, most of which carry little heat, the phonons' widths are on average 10.2% of their frequencies, and would be 4.0% without four-phonon scattering. Four-phonon collisions make 25% of the scattering of those that carry the heat.", "Half of the heat is carried by phonons below 75 cm⁻¹, and nine tenths below 193, in a spectrum that reaches 451. Half is carried by free paths of over 7.0 nm, in modes that hold 2.0% of the heat capacity. Half is carried by phonons that are faster than 2.7 km/s, and half by those that live longer than 2.4 ps. These medians follow whichever modes still carry the heat, so more scattering can raise them.", "By frequency, in steps of 50 cm⁻¹ from zero, the shares of the heat are 31, 44, 12, 4, 3 and 3%, with 4% above 300. By branch, counted from the lowest at each wavevector, the first 6 carry 17, 2, 1, 5, 17 and 20%, and the other 27 together 38%.", "These are the 8 modes with the largest shares of the heat on this mesh of 810 wavevectors, each with its number of equivalent wavevectors, its frequency, speed and lifetime, and their joint share: branch 1 at q = (1/9, 0, 0), ×2, 12 cm⁻¹, 5.4 km/s, 33 ps, 6.4%; branch 1 at q = (1/9, 1/5, −1/9), ×4, 21 cm⁻¹, 5.4 km/s, 6.8 ps, 2.1%; branch 1 at q = (0, 0, 1/9), ×2, 2 cm⁻¹, 2.0 km/s, 90 ps, 2.0%; branch 1 at q = (1/9, 1/5, 0), ×4, 13 cm⁻¹, 4.8 km/s, 6.2 ps, 1.6%; branch 1 at q = (0, 1/5, 0), ×2, 4 cm⁻¹, 1.4 km/s, 84 ps, 1.1%; branch 1 at q = (2/9, 0, 0), ×2, 23 cm⁻¹, 3.5 km/s, 16 ps, 0.9%; branch 4 at q = (0, 1/5, 1/9), ×4, 33 cm⁻¹, 4.0 km/s, 4.5 ps, 0.8%; branch 2 at q = (0, 1/5, 0), ×2, 18 cm⁻¹, 2.5 km/s, 14 ps, 0.6%. The modes nearest Γ also stand for the longer waves that the mesh misses, so their shares, and those of the lowest frequencies, depend on the mesh. The four-phonon rates are sampled at random, so the lifetime and share of a mode that is scattered mostly that way can be far off.", "It would be 83% higher without four-phonon scattering, the same with one isotope of each element, and the same by relaxation times, which treat every collision as resisting the flow. The rise without four-phonon scattering is more than those collisions' share suggests, partly since it rests on modes with little other scattering, which are sampled coarsely. Tunnelling between modes gives 20% of it, or 0.30 W/(m K), which is left out of the shares of the heat above. Our own correction for the longest sound waves, which phono3py's mesh samples poorly, gives 6% of the conductivity. In grains of 100 nm, whose walls scatter every phonon, it is 1.35 W/(m K), or 88% as much. That includes 0.30 W/(m K) of tunnelling, which was calculated again with the walls' scattering added to the modes' widths. Of the heat in those grains, tunnelling aside, half is carried below 79 cm⁻¹ and nine tenths below 221, and the lowest three branches carry 13%. With tunnelling, the conductivity within such a grain is 1.44 W/(m K) along a, 1.34 along b and 1.23 along c. Tunnelling isn't calculated again for the mean values without four-phonon scattering and with one isotope of each element, but is held at 0.30 W/(m K).", "By the fitted force constants, the lowest optical mode at Γ is 24 cm⁻¹, moving the atoms mostly along a, with 100% of its kinetic energy on Ag; and the lowest mode of the waves that double the cell, at q = (0, 0, 1/2), is 10 cm⁻¹, moving the atoms mostly along b, with 48% of its kinetic energy on S (32% on S2 and 16% on S1), 33% on Sn and 14% on Al. Under 40 cm⁻¹ the fit can be off by tens of cm⁻¹, and can hide a weak instability. A mode can be low because its atoms are heavy, so these shares needn't show which atom is held most loosely.", "At 600 K its phonons are strongly damped. Heat then also shifts their frequencies, which is left out, and can change the value by a third or more.", "Its harmonic spectrum, by frozen waves, leaves it unsettled whether any mode is imaginary. The lowest came out at 1i cm⁻¹ at q = (0, 0, 1/2)."]}, "run_times": {"this_property": ["Drawing of randomly displaced supercells: 2 s on 4 vCPUs (Intel Xeon).", "r²SCAN single point, 114 runs: from 7 s (33 atoms, 12 k-points) to 65 s (55 atoms, 18 k-points) on 16 vCPUs, summing to 23 min.", "r²SCAN single point, 18 runs: from 16 s (33 atoms, 9 k-points) to 23 s (44 atoms, 6 k-points) on 4 vCPUs (AMD EPYC), summing to 6.2 min.", "r²SCAN DFPT permittivity and Born charges with their ground state (11 atoms, 63 k-points, further k-points of its own for the field's response): 20 s on 16 vCPUs (AMD EPYC).", "phono3py and FourPhonon, phonon Boltzmann transport with three-phonon scattering and randomly sampled four-phonon processes, after a fit of force constants to given forces (11 atoms, 810 three-phonon q-points): 5.6 min on 16 vCPUs (Intel Xeon).", "Together these used 8.1 vCPU-hours."]}}